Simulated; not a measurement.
{"formula": "Pr3Au3Bi4", "space_group": "I-43d", "property": "lattice thermal conductivity", "of": {"temperature_K": 300}, "method": {"name": "the phonons' Boltzmann equation with three-phonon, four-phonon and isotope scattering, and wave-like tunnelling between branches, on forces from r²SCAN+rVV10", "program": "Our DFT code, phono3py 4.13 and FourPhonon 1.3, with our own scripts for the force constants", "known_error": "In our test of r²SCAN near 300 K on 44 crystals that are bonded in three dimensions, it lay typically 13% above single crystals' measured values and 50% above polycrystals', and one in ten was off by a factor of 2."}, "notes": ["The crystal is taken as perfectly ordered, and any mixing of its elements on one kind of site, as in a solid solution, would usually lower the conductivity, and greatly if their masses differ widely.", "The conductivity is a mean over directions, for the perfect lattice as it is at 0 K, whether or not that survives to this temperature.", "The force constants were fitted to the forces in 50 randomly displaced supercells, with Born charges found by perturbation theory in our DFT code with r²SCAN.", "The strongest bonds set the cubic forces' share, which says little of a loosely held atom.", "The carriers' medians are weighted by the heat that each mode carries, and that of the free path needn't be the product of the other two. These medians follow whichever modes still carry the heat, so more scattering can raise them.", "Branches are counted from the lowest at each wavevector.", "The phonons' mesh has 343 wavevectors, and a listed mode's share of the heat is that of all its equivalent wavevectors together. The modes nearest Γ also stand for the longer waves that the mesh misses, so their shares, and those of the lowest frequencies, depend on the mesh.", "Tunnelling between branches is in the conductivity, and is left out of the shares of the heat and of the medians.", "The 4f levels of Pr, which scatter phonons and hold heat in a real crystal, are left out.", "Wavevectors q are in the reciprocal axes of the conventional cell.", "The vibrations are calculated without spin–orbit coupling, which can shift them with such heavy atoms.", "Our tests of these vibrations against measurement had no crystal with a partly filled 4f shell in the core.", "The remaining notes are on the crystal's structure and ground state.", "Pr is calculated as trivalent, with its 4f electrons held in the core, so their moment and levels are left out. Its PAW file is pslibrary's, regenerated with an added f projector that was set by agreement with VASP.", "The ground state leaves out spin–orbit coupling, which may narrow or close its gap.", "Without spin–orbit coupling, the gap in r²SCAN+rVV10 of a compound of Pb, Bi or Po can be far wider than the real one, as it is in PbTe and Bi₂Te₃."], "caution": "The crystal's structure or ground state is in some doubt; see the notes after the results.", "values": {"conductivity_W_per_m_K": 1.6, "isotopically_pure_conductivity_W_per_m_K": 1.6, "conductivity_in_100_nm_grains_W_per_m_K": 0.97, "frequency_below_which_heat_is_carried_in_100_nm_grains_cm-1": {"50%": 30, "90%": 79}, "percent_of_heat_by_the_lowest_three_branches_in_100_nm_grains": 76, "lattice_thermal_diffusivity_mm2_per_s": 1.0, "isochoric_heat_capacity_MJ_per_m3_K": 1.51, "heat_carriers": {"median_free_path_nm": 56, "median_speed_km_per_s": 1.7, "median_lifetime_ps": 30, "percent_of_heat_capacity_that_carries_half_the_heat": 0.5}, "frequency_below_which_heat_is_carried_cm-1": {"50%": 22, "90%": 55}, "percent_of_heat_by_frequency_cm-1": {"0 to 20": 24, "20 to 30": 35, "30 to 40": 24, "40 to 50": 5, "50 to 60": 3, "60 to 70": 1, "70 to 80": 1, "80 to 90": 1, "over 90": 4}, "percent_of_heat_by_branch": {"1": 32, "2": 23, "3": 31, "4": 1, "5": 1, "6": 1, "7 to 60": 12}, "modes_that_carry_the_most_heat": [{"branch": 3, "at": "q = (1/7, 1/7, 0)", "equivalent_wavevectors": 12, "frequency_cm-1": 22, "speed_km_per_s": 3.3, "lifetime_ps": 42, "percent_of_heat": 15.2}, {"branch": 1, "at": "q = (1/7, 1/7, 0)", "equivalent_wavevectors": 12, "frequency_cm-1": 12, "speed_km_per_s": 1.7, "lifetime_ps": 140, "percent_of_heat": 13.4}, {"branch": 2, "at": "q = (1/7, 1/7, 0)", "equivalent_wavevectors": 12, "frequency_cm-1": 13, "speed_km_per_s": 1.9, "lifetime_ps": 70, "percent_of_heat": 8.2}, {"branch": 3, "at": "q = (2/7, 1/7, 1/7)", "equivalent_wavevectors": 24, "frequency_cm-1": 37, "speed_km_per_s": 2.9, "lifetime_ps": 19, "percent_of_heat": 8.2}, {"branch": 1, "at": "q = (2/7, 1/7, 1/7)", "equivalent_wavevectors": 24, "frequency_cm-1": 20, "speed_km_per_s": 1.6, "lifetime_ps": 36, "percent_of_heat": 4.7}, {"branch": 3, "at": "q = (2/7, 0, 0)", "equivalent_wavevectors": 6, "frequency_cm-1": 30, "speed_km_per_s": 3.1, "lifetime_ps": 35, "percent_of_heat": 4.6}, {"branch": 2, "at": "q = (2/7, 1/7, 1/7)", "equivalent_wavevectors": 24, "frequency_cm-1": 20, "speed_km_per_s": 1.6, "lifetime_ps": 27, "percent_of_heat": 3.6}, {"branch": 1, "at": "q = (3/7, 2/7, 1/7)", "equivalent_wavevectors": 48, "frequency_cm-1": 29, "speed_km_per_s": 1.4, "lifetime_ps": 21, "percent_of_heat": 3.3}], "heat_capacity_weighted_anharmonic_linewidth_percent_of_frequency": 1.5, "cubic_forces_at_classical_thermal_displacements_percent_of_harmonic": 20, "four_phonon_percent_of_heat_carrying_phonons_scattering": 4, "tunnelling_percent_of_conductivity": 9}, "structure": {"cell": {"a": 10.26}, "sites": [["Pr", "12a", 0.375, 0, 0.25], ["Au", "12b", 0.875, 0, 0.25], ["Bi", "16c", 0.0881, 0.0881, 0.0881]], "relaxed_in": "r²SCAN+rVV10", "starting_structure": "a calculated one from the Materials Project"}, "ground_state": {"method": "r²SCAN+rVV10", "program": "our DFT code", "energy_above_hull_meV_per_atom": 0, "magnetic_order_without_4f_moments": "none"}, "notes_on_the_results": {"notes": ["The conductivity would be 4% higher without four-phonon scattering, and unchanged in the relaxation-time approximation.", "Our own correction for the longest sound waves, which phono3py's mesh samples poorly, gives 18% of the conductivity.", "The grains' walls are taken to scatter every phonon. The conductivity in grains includes 0.14 W/(m K) of tunnelling, which was calculated again with the walls' scattering added to the modes' widths.", "Tunnelling isn't calculated again for the mean values without four-phonon scattering and with one isotope of each element, but is held at 0.14 W/(m K).", "By the fitted force constants, the lowest optical mode at Γ is 45 cm⁻¹, with 55% of its kinetic energy on Au, 25% on Bi and 19% on Pr; and the lowest mode of the waves that double the cell, at N, is 35 cm⁻¹, moving the atoms mostly across the wavevector, with 40% of its kinetic energy on Au, 38% on Bi and 22% on Pr. Under 40 cm⁻¹ the fit can be off by tens of cm⁻¹, and can hide a weak instability. A mode can be low because its atoms are heavy, so these shares needn't show which atom is held most loosely.", "A separate calculation of its harmonic spectrum, by frozen waves, found no imaginary mode at its own wavevectors.", "The remaining notes are on the crystal's structure and ground state.", "A further run in VASP shows that spin–orbit coupling may open, close or invert a gap in the ground state."]}, "run_times": {"this_property": ["Drawing of randomly displaced supercells: 1 s on 4 vCPUs (Intel Xeon).", "Our DFT code, r²SCAN+rVV10 single point, 54 runs: from 13 s (60 atoms, 4 k-points) to 2.6 min (100 atoms, 12 k-points) on 16 vCPUs (AMD EPYC), summing to 38 min.", "Our DFT code, r²SCAN DFPT permittivity and Born charges with their ground state (20 atoms, 5×5×5 k-mesh, 10×10×10 k-mesh for the field's response in a reduced basis): 12 min on 16 vCPUs (AMD EPYC).", "phono3py and FourPhonon, phonon Boltzmann transport with three-phonon scattering and randomly sampled four-phonon processes, after a fit of force constants to given forces (20 atoms, 343 three-phonon q-points): 1.8 min on 16 vCPUs (AMD EPYC).", "Together these used 14 vCPU-hours."]}}